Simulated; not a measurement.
{"formula": "K2Mo3As3", "space_group": "P-6m2", "property": "orbital make-up of the electronic states", "method": {"name": "r²SCAN+rVV10, with Löwdin's projections of the states", "program": "our DFT code", "known_error": "In our tests on 61 crystals, our DFT code and VASP agreed within 0.05 eV on a centre and 1 point on a share nine times in ten, but another choice of orbitals often changes a share by 10 to 60% of itself, and typically moves a centre by 0.1 eV, or by 0.3 for an early metal's d and 0.7 for a metal's p."}, "notes": ["Our DFT code projects the states on free atoms' orbitals, made orthogonal by Löwdin's method, and our own script averages over energy, so counts and shares are approximate.", "A shell's centre is the mean energy of the middle 80% of its filled states, over all its element's atoms, and its marks are the means around their 10% and 90% points. Its count includes its share of the bonds, so a formally empty shell has one too.", "Energies are from the Fermi level, and states are counted down to −17 eV. A shell may have gaps between its marks, so its centre is a mean and needn't be a level. Weight in a distant band can pull a mark far out, and the centre too.", "Densities of states are of both spins, and are converged to about 5%, except beside narrow peaks and in dips. Those at the Fermi level are averaged over about 0.1 eV, so beside a steep edge they take in its tail.", "The empty d shell of K isn't projected on, though those of Ca, Sr and Ba are. So the other atoms' figures take in part of that weight, and can read up to about a fifth higher than they would beside one of those three.", "The rest of the states lies in shells that aren't named, such as most elements' outer s, or in no orbital, as between the atoms. Most metals' empty p shells aren't projected on, so their neighbours' counts and shares take in part of that weight."], "structure": {"cell": {"a": 10.086, "c": 4.424}, "sites": [["K", "1a", 0, 0, 0], ["K", "3k", 0.2054, 0.7946, 0.5], ["Mo", "3j", 0.7604, 0.2396, 0], ["Mo", "3k", 0.5777, 0.4223, 0.5], ["As", "3j", 0.4931, 0.5069, 0], ["As", "3k", 0.8416, 0.1584, 0.5]], "relaxed_in": "r²SCAN+rVV10", "starting_structure": "a calculated one from the Open Quantum Materials Database"}, "values": {"filled_shells": {"K 3p": {"electrons_per_atom": 6.0, "centre_eV": -14.64, "lower_mark_eV": -14.8, "upper_mark_eV": -14.5}, "Mo 4d": {"electrons_per_atom": 5.2, "centre_eV": -2.25, "lower_mark_eV": -5.1, "upper_mark_eV": -0.5}, "As 4s": {"electrons_per_atom": 1.7, "centre_eV": -10.62, "lower_mark_eV": -11.2, "upper_mark_eV": -6.8}, "As 4p": {"electrons_per_atom": 3.9, "centre_eV": -2.47, "lower_mark_eV": -4.3, "upper_mark_eV": -0.6}}, "states_at_the_fermi_level_per_eV_per_atom": 0.35, "mean_states_per_eV_per_atom_in_ranges_from_the_fermi_level": {"−1.5 to 0 eV": 0.83, "−0.3 to 0 eV": 0.6, "0 to 0.3 eV": 0.31, "0 to 1.5 eV": 0.26}, "shares_at_the_fermi_level_percent": {"Mo 4d": 59, "As 4p": 34, "As 4s": 1, "the rest": 6}, "states_at_the_fermi_level_per_eV_per_atom_of_its_element": {"Mo 4d": 0.56, "As 4s": 0.008, "As 4p": 0.33}}, "ground_state": {"method": "r²SCAN+rVV10", "program": "our DFT code", "energy_above_hull_meV_per_atom": 0, "magnetic_order": "none"}, "notes_on_the_results": {"notes": ["Within 1.5 eV of the Fermi level the density of states, per eV and atom and averaged over about 0.1 eV, is highest (1.29) at −0.95 eV. It stays above half of that from −1.93 to −0.18 eV, which reaches beyond those 1.5 eV. Unaveraged, it is under 0.002, as in a gap or a very light band, from about +0.84 to +1.09 eV."]}, "run_times": {"this_property": ["Our DFT code, r²SCAN+rVV10 single point with density of states (16 atoms, 128 k-points, 960-point k-mesh for the density of states): 85 s on 16 vCPUs (AMD EPYC)."]}}